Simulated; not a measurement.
{"formula": "Sc3MnPd2", "space_group": "Pmmm", "property": "electric field gradients and quadrupole couplings", "method": {"name": "r²SCAN", "program": "our DFT code", "known_error": "In our tests on 74 crystals, none a known magnet or with a U, 83 quadrupole couplings lay typically 10% from the measured ones, but small ones can be far off, and in four salts with nearly degenerate d orbitals Fe's Mössbauer splittings were mostly 1.6 to 3 times too large."}, "notes": ["The gradients are for atoms at rest. Vzz is the tensor's principal value of largest size. A coupling is the size of eQVzz/h, for the isotope's tabulated quadrupole moment Q (Stone, IAEA, INDC(NDS)-0833, 2021). A site's number counts its element's sites in the structure's order.", "The gradient at Pd is what is left of large parts that cancel. In our repeats of gradients over 0.3 × 10²¹ V/m² that passed our other checks, our DFT code's and VASP's sizes differed by over a quarter at 3 of 36 sites of Pd and 12 of 55 of Pt.", "The gradients are those of the magnetic state, whose order, uneven filling of the orbitals or slight distortion can give a site a gradient or an asymmetry that the structure's symmetry forbids. Where it makes a site's atoms differ, the largest is given. An NQR line leaves out the hyperfine field of that order, which would split it.", "The remaining notes are on the crystal's structure and ground state.", "r²SCAN can give a metal moments that are too large, or that the real one lacks, and can choose the wrong order."], "caution": "Some of these results are doubtful; see the notes after them.", "structure": {"cell": {"a": 3.303, "b": 6.673, "c": 9.897}, "sites": [["Sc", "1a", 0, 0, 0], ["Sc", "1e", 0, 0.5, 0], ["Sc", "2q", 0, 0, 0.3193], ["Sc", "2r", 0, 0.5, 0.3368], ["Mn", "2p", 0.5, 0.2156, 0.5], ["Pd", "4v", 0.5, 0.2585, 0.1611]], "relaxed_in": "r²SCAN", "starting_structure": "a calculated one from the Alexandria database"}, "values": {"sites": {"Sc1": {"Vzz_1e21_V_per_m2": 1.51, "asymmetry": 0.21, "Vzz_axis": "along c (towards a neighbouring Sc)", "isotope": "45Sc", "quadrupole_coupling_size_MHz": 8.05, "highest_NQR_line_MHz": 1.72}, "Sc2": {"Vzz_1e21_V_per_m2": 0.88, "asymmetry": 0.21, "Vzz_axis": "along c", "isotope": "45Sc", "quadrupole_coupling_size_MHz": 4.68, "highest_NQR_line_MHz": 0.997}, "Sc3": {"Vzz_1e21_V_per_m2": -1.37, "asymmetry": 0.47, "Vzz_axis": "along a", "isotope": "45Sc", "quadrupole_coupling_size_MHz": 7.27, "highest_NQR_line_MHz": 1.52}, "Sc4": {"Vzz_1e21_V_per_m2": -0.66, "asymmetry": 0.72, "Vzz_axis": "along b", "isotope": "45Sc", "quadrupole_coupling_size_MHz": 3.52, "highest_NQR_line_MHz": 0.712}, "Mn": {"Vzz_1e21_V_per_m2": -3.29, "asymmetry": 0.76, "isotope": "55Mn", "quadrupole_coupling_size_MHz": 26.3, "highest_NQR_line_MHz": 7.23}, "Pd": {"Vzz_1e21_V_per_m2": -3.0, "asymmetry": 0.16, "isotope": "105Pd", "quadrupole_coupling_size_MHz": 47.8, "highest_NQR_line_MHz": 14.3}}}, "ground_state": {"method": "r²SCAN", "program": "our DFT code", "energy_above_hull_meV_per_atom": 33, "magnetic_order": "ferromagnetic"}, "notes_on_the_results": {"notes": ["At Mn and Pd, a coarser mesh of k-points may change the gradient by up to a quarter, or by 0.04 × 10²¹ V/m² where it is small.", "The remaining notes are on the crystal's structure and ground state.", "The crystal's relaxation began in space group P4/mmm with 6 atoms in the primitive cell, and didn't keep that symmetry."]}, "run_times": {"this_property": ["Our DFT code, r²SCAN single point with electric field gradients, 2 runs (24 atoms, spin-polarised): 2.1 min (216 k-points) and 4.4 min (450 k-points) on 16 vCPUs (AMD EPYC)."]}}